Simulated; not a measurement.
{"formula": "C7H7ClCoN2O4", "space_group": "C2/c", "property": "dielectric response", "method": {"name": "r²SCAN+rVV10 finite displacements for the vibrations and the Born charges, by forces and Berry phases, and HSE06 perturbation theory for the electronic permittivity, at 0 K, in its magnetic order", "program": "dft", "known_error": "In our tests of this method on magnetic insulators in which HSE06 gave a value, most of them with a U, the electronic permittivity was typically 5% from the measured one (12 crystals, whose mean errors reached 10%), and the static one typically 7% (15, many measured at room temperature, whose mean errors reached 21%), but no tested crystal was molecular or hydrogen-bonded or was made of layers or chains."}, "notes": ["Perturbation theory here doesn't take r²SCAN with spin, so the electronic permittivity is HSE06's, on the same structure.", "Harmonic stretches of bonds to H lie several per cent above the real ones.", "Any group that turns in the real crystal, and would add to the static permittivity, is held here in one orientation.", "The indices and the reflectance, at normal incidence, hold well below the gap and above the vibrations, and the polarisability is by Clausius and Mossotti's relation. A single permittivity is a mean over directions, and the single index and the reflectance follow from the mean electronic permittivity. The principal indices are listed lowest first, and the birefringence is their spread.", "Tensors have x along a and y in the plane of a and b, and a Born tensor is that of the atom at its site's listed position, with a row for each direction of the field. An element's sites are numbered in the structure's order.", "The listed frequencies are harmonic, at Γ and transverse, with each degenerate set given once. Stability away from Γ wasn't calculated.", "The remaining notes are on the crystal's structure and ground state.", "Without a U, the gap in r²SCAN+rVV10 of a compound with moments on an open d shell can be several times too narrow.", "r²SCAN+rVV10 can choose the wrong magnetic order, or give one to a crystal that really has none."], "caution": "The crystal's structure or ground state is in some doubt; see the notes after the results.", "values": {"static_permittivity": 5.3, "electronic_permittivity": 2.75, "ionic_permittivity": 2.55, "refractive_index": 1.66, "principal_refractive_indices": [1.562, 1.637, 1.767], "birefringence": 0.205, "reflectance_below_the_gap": 0.061, "electronic_polarisability_Å3_per_formula_unit": 19.5, "static_permittivity_tensor": [[4.18, 0, -1.39], [0, 3.96, 0], [-1.39, 0, 7.76]], "electronic_permittivity_tensor": [[2.53, 0, -0.23], [0, 2.68, 0], [-0.23, 0, 3.03]], "born_charges_e": [{"site": "Co", "mean": 2.3, "tensor": [[2.07, -0.1, -0.36], [-0.05, 2.03, 0.06], [-0.07, 0.07, 2.79]]}, {"site": "C1", "mean": 0.42, "tensor": [[0.38, 0, -0.01], [0, -0.08, 0], [0, 0, 0.96]]}, {"site": "C2", "mean": -0.01, "tensor": [[-0.12, -0.07, -0.04], [-0.07, 0.16, 0.14], [-0.05, 0.37, -0.07]]}, {"site": "C3", "mean": 0.14, "tensor": [[-0.25, -0.11, -0.09], [-0.24, 0.04, 0.13], [-0.2, -0.07, 0.62]]}, {"site": "C4", "mean": 1.79, "tensor": [[1.97, 0.33, -0.91], [0.34, 0.97, 0.74], [-0.77, 0.97, 2.45]]}, {"site": "O1", "mean": -1.4, "tensor": [[-1.94, -0.45, 0.63], [-0.34, -0.89, -0.12], [0.8, 0.01, -1.38]]}, {"site": "O2", "mean": -1.53, "tensor": [[-1.14, 0.01, 0.51], [-0.16, -1.05, -0.62], [0.1, -0.92, -2.4]]}, {"site": "N", "mean": -0.42, "tensor": [[-0.28, -0.03, 0.09], [-0.08, -0.25, 0], [0.1, -0.14, -0.73]]}, {"site": "H1", "mean": 0.25, "tensor": [[0.29, 0, 0.06], [0, 0.33, 0], [0, 0, 0.13]]}, {"site": "H2", "mean": 0.26, "tensor": [[0.26, 0, 0], [0.01, 0.32, -0.08], [0.02, -0.08, 0.2]]}, {"site": "H3", "mean": 0.2, "tensor": [[0.41, 0.14, -0.14], [0.08, 0.1, 0.02], [-0.08, -0.01, 0.08]]}, {"site": "H4", "mean": 0.07, "tensor": [[0.18, -0.06, -0.03], [-0.02, 0.04, -0.04], [-0.03, 0.05, -0.01]]}, {"site": "Cl", "mean": -1.15, "tensor": [[-0.91, 0, 0.27], [0, -1.16, 0], [0.27, 0, -1.38]]}], "infrared_active_frequencies_cm-1": [69, 88, 98, 108, 115, 134, 136, 138, 159, 167, 177, 188, 198, 202, 210, 226, 282, 290, 320, 345, 400, 433, 478, 514, 583, 593, 635, 641, 680, 690, 766, 791, 813, 839, 875, 934, 936, 989, 997, 1064, 1067, 1133, 1201, 1231, 1233, 1309, 1322, 1334, 1389, 1395, 1402, 1409, 1448, 1469, 1495, 1587, 1599, 1629, 1648, 3027, 3028, 3101, 3107, 3235, 3252, 3273], "permittivity_that_each_adds": [0.39, 0.04, 0.75, 0.12, 0.08, 0.25, 0.08, 0.04, 0.03, 0.08, 0.08, 0.01, 0.03, 0.0, 0.06, 0.12, 0.07, 0.04, 0.0, 0.01, 0.02, 0.01, 0.0, 0.02, 0.0, 0.0, 0.0, 0.0, 0.01, 0.03, 0.01, 0.0, 0.02, 0.0, 0.0, 0.0, 0.0, 0.0, 0.0, 0.0, 0.0, 0.0, 0.0, 0.01, 0.0, 0.0, 0.0, 0.01, 0.0, 0.02, 0.01, 0.0, 0.0, 0.01, 0.0, 0.0, 0.0, 0.08, 0.0, 0.0, 0.0, 0.0, 0.0, 0.0, 0.0, 0.0], "other_optical_frequencies_cm-1": [56, 82, 89, 98, 124, 125, 138, 141, 151, 156, 164, 173, 199, 206, 245, 319, 331, 386, 428, 447, 513, 580, 589, 636, 641, 677, 685, 768, 789, 811, 839, 876, 930, 934, 990, 998, 1063, 1065, 1130, 1199, 1230, 1236, 1306, 1325, 1335, 1388, 1389, 1406, 1414, 1450, 1470, 1493, 1587, 1600, 1611, 1675, 3027, 3028, 3101, 3107, 3235, 3252, 3272], "highest_polar_longitudinal_frequency_cm-1": 3273}, "structure": {"cell": {"a": 7.548, "b": 16.246, "c": 7.995, "beta": 115.07}, "sites": [["Co", "4a", 0, 0, 0], ["C", "4e", 0, 0.3761, 0.25], ["C", "8f", 0.0098, 0.2468, 0.3387], ["C", "8f", 0.0475, 0.3576, 0.5707], ["C", "8f", 0.2256, 0.4146, 0.6538], ["O", "8f", 0.1779, 0.0741, 0.4377], ["O", "8f", 0.2444, 0.057, 0.1901], ["N", "8f", 0.0156, 0.328, 0.39], ["H", "4e", 0, 0.4424, 0.25], ["H", "8f", 0.0212, 0.1972, 0.4324], ["H", "8f", 0.0827, 0.3897, 0.9353], ["H", "8f", 0.073, 0.304, 0.6599], ["Cl", "4e", 0, 0.8983, 0.25]], "relaxed_in": "r²SCAN+rVV10", "starting_structure": "a measured one from the Crystallography Open Database"}, "ground_state": {"method": "r²SCAN+rVV10", "program": "dft", "energy_above_hull_meV_per_atom": 206, "magnetic_order": "ferromagnetic", "kind_of_order_is_decided_in_this_method": false}, "notes_on_the_results": {"notes": ["Light that passes straight through the layers has indices of 1.562 and 1.767, which differ by 0.205.", "For a field straight across the layers the static permittivity is 3.96. Of the 2.55 that the ions add to the mean permittivity, 0.75 comes from the vibration at 98 cm⁻¹ (kinetic energy 49% Cl, 29% O and 11% Co), 0.39 from that at 69 cm⁻¹ (68% Co and 17% C) and 0.25 from that at 134 cm⁻¹ (37% O, 25% C and 17% N). The polar vibrations' mean frequency, weighted by what each adds and taken over inverse squares, is 109 cm⁻¹.", "The lowest optical vibration's kinetic energy is 36% O, 31% C and 26% Cl, and the highest one's 90% H.", "The structure's symmetry forbids piezoelectricity.", "For comparison, the crystal was relaxed again and calculated wholly in PBEsol, with a U of 3.32 eV on Co, without dispersion forces. Its volume there is 4.4% larger. Its gap on the k-mesh is then 2.68 eV. That gives a mean electronic permittivity of 2.91 and a static one of 4.81, with the lowest vibration at 36 cm⁻¹. That relaxation, and any run in PBEsol with phonons or Berry phases, count in this record's times, but not in its values.", "The remaining notes are on the crystal's structure and ground state.", "The magnetic order is undecided, since the lowest states are too close to rank with confidence."]}, "run_times": {"this_property": ["r²SCAN+rVV10 finite-difference Γ-point phonons with their ground state (44 atoms, 40 k-points, spin-polarised): 43 min on 16 vCPUs (Intel Xeon).", "r²SCAN+rVV10 single point with Berry-phase polarisation, 67 runs (44 atoms, 4×4×4 k-mesh, spin-polarised): 33 s to 3.7 min each on 16 vCPUs, summing to 1.7 h.", "HSE06 single point (44 atoms, 20 k-points, spin-polarised): 2.2 min on 16 vCPUs (Intel Xeon).", "HSE06 DFPT permittivity and Born charges with their ground state (44 atoms, 20 k-points, further k-points of its own for the field's response, spin-polarised): 10 min on 32 vCPUs (Intel Xeon).", "PBEsol+U single point, 2 runs (44 atoms, 3×3×3 k-mesh, spin-polarised): 10 to 14 s each on 16 vCPUs (Intel Xeon).", "PBEsol+U search for the lowest filling of the orbitals (44 atoms, 8 k-points, spin-polarised, light settings): 4.5 min on 4 vCPUs (Intel Xeon).", "PBEsol+U relaxation, 2 runs (44 atoms, spin-polarised): 50 s (3×3×3 k-mesh, 12 steps) and 58 s (108 k-points, 2 steps) on 16 vCPUs (Intel Xeon).", "PBEsol+U single point with band energies, 2 runs (44 atoms, 108 k-points, spin-polarised): 34 s (bands at 6 k-points) and 63 s (bands at 69 k-points) on 16 vCPUs.", "PBEsol+U DFPT Γ-point phonons, permittivity and Born charges with their ground state (44 atoms, 40 k-points, further k-points of its own for the field's response, spin-polarised): 27 min on 16 vCPUs (Intel Xeon).", "Together these used 53 vCPU-hours."]}}